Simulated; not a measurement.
{"fragment": "BI", "formula": "BI", "face": "Cu(111)", "about": "Part of a network of reactions for the thermal atomic layer deposition of Cu on itself. The slab was cut from the crystal at rev-vdW-DF2's lattice (a = 3.608 Å), and is 6.2 Å thick, with its lowest 50% of atoms held. In rev-vdW-DF2's tests of this slab with Cl, CO and an adatom, a finer k-mesh than the energies' moved an energy of adsorption by up to 0.02 eV (1.4%), a wider cell (where the site was the same) by 0.03 eV (2.2%), and more held layers by 0.04 eV (3.0%), where the percentages are of those energies' mean size.", "method": "Plane-wave PAW DFT. rev-vdW-DF2 made the structures and vibrations, from starts that learned potentials proposed, and r²SCAN+rVV10, optB88-vdW and RPBE are single points on those structures. optB88-vdW is close kin to rev-vdW-DF2, so their agreement shows little, and RPBE has no dispersion, so it binds large fragments too weakly. A star marks what is adsorbed. Each fragment is alone in its cell on a clean face, where a film that grows is crowded and rough. Energies are electronic, with no zero-point energy unless they say so. The slab is Cu64, with its lowest 32 atoms held, in a cell of 0.90 nm² by 22.5 Å, with a dipole correction. Its k-mesh is 2×2 shifted for structures and 4×4 shifted for energies, which are extrapolated from a Gaussian smearing of 0.2 eV. Each energy had a search for lower electronic states. rev-vdW-DF2's also tested for a magnet, and the other methods have spin only where it found one. Free molecules and solids were relaxed in rev-vdW-DF2 too, in cells and meshes of their own, and each method has one cutoff for them and the slab. Atoms count as bonded within 1.22 times the sum of their covalent radii plus 0.1 Å, and hollows of different stacking aren't told apart. Wavenumbers are with the slab held still, so by the reduced mass the stretch of a bond to one of its atoms is too low, by up to about half where that atom is much the lighter.", "search": "The learned potential PET-MAD relaxed 40 starts, which were made by docking it at random sites. It then tried 16 changes to the lowest. Another learned potential relaxed 48 more starts. DFT relaxed 2 of the proposed structures.", "known_errors": ["Against 9 binding energies of H, O and small molecules on Ru, Rh and Ir, derived from measurements, the mean absolute error was 0.33 eV (29% of the mean size) in rev-vdW-DF2, 0.49 (43%) in r²SCAN+rVV10, 0.33 (29%) in optB88-vdW and 0.29 (25%) in RPBE. In rev-vdW-DF2, all of them were too strong. RPBE's error is mostly that of NH₃ and two alkanes, which it binds too weakly or not at all. In rev-vdW-DF2, 7 differences between them of over 0.2 eV (0.61 on average) were 25% off, and 100% had the right sign. So rev-vdW-DF2 missed our pass mark (0.2 eV and 25%, with differences under 50% off and 85% right in sign). Trends between faces are barely tested. No measured case had a halogen, a precursor or a large ligand, or was on Mo or a compound.", "A random 75 early fragments were searched again, about three times as hard and from another seed. In rev-vdW-DF2 that found a state over 0.1 eV lower (3% of a mean formation energy) in 6 of them, by at most 0.8 eV. The larger ones among them had had about 50 to 65 starts on PET-MAD, where later ones have 112."], "formation_energy_eV": {"reaction": "BH3(g) + HI(g) → BI* + 2 H2(g)", "rev-vdW-DF2": -1.16, "r²SCAN+rVV10": -1.3, "optB88-vdW": -1.09, "RPBE": -0.67, "range": "0.63 eV, 60% of their mean size (0.21 eV without RPBE)", "signs": "agree"}, "in_rev-vdW-DF2": {"bonded": "B to 3 Cu", "bonds_to_the_slab_Å": {"B1–Cu(s)": [2.02, 2.02, 2.03]}, "own_bonds_Å": {"B1–I2": 2.11}, "bader_charge_e": -0.08, "bader_charges_e": {"B1": 0.11, "I2": -0.18}, "work_function_eV": {"clean": 5.02, "with_it": 4.88}, "d_band_centre_of_the_bonded_atoms_when_clean_eV": -2.44, "largest_move_of_a_slab_atom_Å": 0.07, "wavenumbers_cm-1": "26 26 117 288 303 734", "poses_and_their_eV_above_it_on_the_structures_mesh": [["B to 3 Cu", 0.0], ["B to 3 Cu", 0.02]], "structure_Å": "B1 0.00 0.00 1.41; I2 -0.03 0.02 3.52; Cu(s) -0.03 -1.48 0.04; Cu(s) -1.31 0.76 0.06; Cu(s) 1.27 0.76 0.04"}, "run_times": ["a search for a fragment's poses with the learned potential PET-MAD (66 atoms): 128 s on 16 vCPUs (AMD EPYC).", "relaxations with a learned potential, and not DFT (66 atoms): 4 s on one shared H100.", "rev-vdW-DF2 relaxation of a slab, 3 runs (64 to 66 atoms): 33 to 56 s each on 16 vCPUs (AMD EPYC).", "rev-vdW-DF2 single point on a slab, with a search for lower electronic states, 3 runs (64 to 66 atoms): 61 to 605 s each on 16 vCPUs (AMD EPYC, Intel Xeon).", "r²SCAN+rVV10 single point on a slab, with a search for lower electronic states, 2 runs (64 to 66 atoms): 156 to 223 s each on 16 vCPUs (AMD EPYC).", "optB88-vdW single point on a slab, with a search for lower electronic states, 2 runs (64 to 66 atoms): 51 to 121 s each on 16 vCPUs (AMD EPYC, Intel Xeon).", "RPBE single point on a slab, with a search for lower electronic states, 2 runs (64 to 66 atoms): 39 to 42 s each on 16 vCPUs (AMD EPYC).", "rev-vdW-DF2 force constants of an adsorbate by finite differences in the DFT code (66 atoms): 130 s on 16 vCPUs (AMD EPYC)."]}